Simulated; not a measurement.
{"formula": "Hf3Pd5", "space_group": "P4/mmm", "property": "orbital make-up of the electronic states", "method": {"name": "r²SCAN, with Löwdin's projections of the states", "program": "our DFT code", "known_error": "In our tests on 61 crystals, our DFT code and VASP agreed within 0.05 eV on a centre and 1 point on a share nine times in ten, but another choice of orbitals often changes a share by 10 to 60% of itself, and typically moves a centre by 0.1 eV, or by 0.3 for an early metal's d and 0.7 for a metal's p."}, "notes": ["Our DFT code projects the states on free atoms' orbitals, made orthogonal by Löwdin's method, and our own script averages over energy, so counts and shares are approximate.", "A shell's centre is the mean energy of the middle 80% of its filled states, over all its element's atoms, and its marks are the means around their 10% and 90% points. Its count includes its share of the bonds, so a formally empty shell has one too.", "Energies are from the Fermi level, and states are counted down to −12 eV, or −17 for Hf 5d. A shell may have gaps between its marks, so its centre is a mean and needn't be a level. Weight in a distant band can pull a mark far out, and the centre too.", "Densities of states are of both spins, and are converged to about 5%, except beside narrow peaks and in dips. Those at the Fermi level are averaged over about 0.1 eV, so beside a steep edge they take in its tail.", "The rest of the states lies in shells that aren't named, such as most elements' outer s, or in no orbital, as between the atoms. Most metals' empty p shells aren't projected on, so their neighbours' counts and shares take in part of that weight.", "These states are calculated without spin–orbit coupling, which would split Hf 5d."], "values": {"filled_shells": {"Hf 5d": {"electrons_per_atom": 2.8, "centre_eV": -2.77, "lower_mark_eV": -5.1, "upper_mark_eV": -0.4}, "Pd 4d": {"electrons_per_atom": 9.2, "centre_eV": -3.53, "lower_mark_eV": -5.0, "upper_mark_eV": -1.9}}, "states_at_the_fermi_level_per_eV_per_atom": 0.44, "mean_states_per_eV_per_atom_in_ranges_from_the_fermi_level": {"−1.5 to 0 eV": 0.56, "−0.3 to 0 eV": 0.54, "0 to 0.3 eV": 0.43, "0 to 1.5 eV": 0.52}, "shares_at_the_fermi_level_percent": {"Hf 5d": 54, "Pd 4d": 17, "the rest": 29}, "states_at_the_fermi_level_per_eV_per_atom_of_its_element": {"Hf 5d": 0.63, "Pd 4d": 0.12}}, "structure": {"cell": {"a": 3.425, "c": 11.71}, "sites": [["Hf", "1a", 0, 0, 0], ["Hf", "2h", 0.5, 0.5, 0.3603], ["Pd", "1b", 0, 0, 0.5], ["Pd", "2g", 0, 0, 0.2528], ["Pd", "2h", 0.5, 0.5, 0.1204]], "relaxed_in": "r²SCAN", "starting_structure": "a calculated one, made by putting other elements into a structure from the Materials Project or the Crystallography Open Database and relaxing it with the learned potential PET-OMat"}, "ground_state": {"method": "r²SCAN", "program": "our DFT code", "energy_above_hull_meV_per_atom": 0, "magnetic_order": "none"}, "notes_on_the_results": {"notes": ["Within 1.5 eV of the Fermi level the density of states, per eV and atom and averaged over about 0.1 eV, is highest (0.72) at −1.40 eV. Within 1.5 eV of the Fermi level it is lowest (0.42) at +0.05 eV."]}, "run_times": {"this_property": ["Our DFT code, r²SCAN single point with density of states (8 atoms, 300 k-points, 2,166-point k-mesh for the density of states): 17 s on 16 vCPUs (AMD EPYC)."]}}